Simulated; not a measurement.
{"material": "amorphous Sn₆₃Ga₃₂Zn₅ oxide", "nominal_atomic_percent": {"Ga": 11.47, "O": 64.16, "Sn": 22.58, "Zn": 1.79}, "how_its_cells_were_made": "The learned potential PET-MAD-S 1.6 cooled 6 melts of about 101 atoms (starting temperature 3200 to 4300 K) at 70 to 240 K/ps, with its pressure corrected to DFT's, to 45% of their starting temperature, and then to 300 K in a few ps. VASP, in r²SCAN+rVV10 without spin, then relaxed each glass's atoms and volume at 0 K. Springs kept the hot anions from pairing. So fast a quench leaves more disorder than a real glass has, and the composition may really crystallise or unmix.", "cells": 6, "density": {"method": "The volume that VASP's r²SCAN+rVV10 gave after the learned potential's quench.", "known_error": "It was 4% from the measured density (root mean square) in 45 oxide glasses and dense films.", "g_per_cm3": 6.27}, "thermal_conductivity": {"method": "Calculated by the harmonic theory of Allen and Feldman, in r²SCAN+rVV10 without spin, by our plane-wave PAW DFT code. That relaxed each cell's atoms again at its volume, to 0.003 eV/Å, and found its force constants by perturbation theory, at 500 eV and Γ. They were interpolated to 4×4×4 wavevectors, with the long-ranged forces of the Born charges. A mode's diffusivity sums its couplings to the others by the heat flux, and we gave that sum's delta function a Gaussian's standard deviation of 1 to 1.1 meV, which is four spacings of the lower half of the modes. The modes have Bose–Einstein statistics, and the structure is frozen at every temperature. Anharmonicity, the long free paths of sound waves, any electrons' heat and a film's interfaces are left out.", "known_error": "It usually reads low, and it failed its check on films. For about 55 bulk oxide glasses at room temperature, it gave a median 0.8 of the measured value, and 0.65 to 1.1 for eight in ten. About a quarter of those were measured as diffusivities, which we multiplied by our own heat capacities. For 19 oxide and nitride films the median was 0.8 too, but that range was 0.5 to 1.6, and it predicted the changes between one laboratory's films no better than assuming none. In–Zn and In–Ga–Zn oxides read 0.45 to 0.75, and no oxide of Hf or Zr could be checked. Other temperatures are nearly unchecked, and the cold values can be much lower still, as Si₃N₄'s was at 100 K.", "numerical_tests": "In tests on three to fourteen oxide cells each, other k-points, a higher cutoff or HSE06 moved the value at 300 K by under 2%. Twice the atoms moved Al₂O₃'s by 2%, and SiO₂'s by −1 ± 8%. VASP's force constants, with our own sum, agreed within 3% in two cells.", "at_300_k_w_per_m_k": 0.848, "its_standard_error_over_the_cells": 0.008, "by_cell_at_300_k_w_per_m_k": {"1": 0.833, "2": 0.836, "3": 0.843, "4": 0.861, "5": 0.833, "6": 0.879}, "thermal_diffusivity_at_300_k_mm2_per_s": 0.334, "by_temperature_w_per_m_k": {"100 K": 0.448, "150 K": 0.606, "200 K": 0.716, "250 K": 0.793, "300 K": 0.848, "400 K": 0.915, "500 K": 0.952, "600 K": 0.975}}, "minimum_thermal_conductivity": {"method": "Cahill and Pohl's formula, for comparison, with the speeds of sound from Voigt's averages of VASP's r²SCAN+rVV10 elastic constants. For those a learned potential proposed how the ions follow a strain.", "known_error": "For about 75 oxides and nitrides, the value at 300 K was a median 1.0 times the measured one, and 0.7 to 1.6 for eight in ten. Such cells' Young's moduli average about a fifth under the measured ones, so the speeds are probably a tenth low.", "longitudinal_and_transverse_speeds_km_per_s": [5.49, 2.85], "at_300_k_w_per_m_k": 1.0, "at_high_temperature_w_per_m_k": 1.2}, "thermodynamics": {"method": "Our harmonic sums over the same r²SCAN+rVV10 modes of our DFT code, at constant volume.", "known_error": "They weren't checked against measurements. They leave out anharmonicity, expansion, the glass transition and the configurational entropy.", "heat_capacity_j_per_g_k": {"100 K": 0.165, "150 K": 0.25, "200 K": 0.317, "250 K": 0.368, "300 K": 0.405, "400 K": 0.453, "500 K": 0.48, "600 K": 0.496}, "vibrational_entropy_at_300_k_j_per_k_and_mole_of_atoms": 19.3, "zero_point_energy_mev_per_atom": 69.3}, "vibrations": {"method": "Our sums over the same harmonic r²SCAN+rVV10 modes and Allen–Feldman diffusivities of our DFT code, with the cells pooled. A participation ratio is 1 where all atoms share a mode's energy equally.", "known_error": "They weren't checked against measurements. In four cells of various glasses, VASP's wavenumbers agreed within about 5 cm⁻¹ (root mean square). So small a cell describes the lowest band poorly, and overstates a localised mode's participation ratio.", "columns": ["per cent of the modes", "their mean diffusivity in mm²/s", "per cent of the conductivity at 300 K", "their mean participation ratio at Γ", "per cent of the infrared intensity at Γ, by the Born charges of every cell"], "by_wavenumber_per_cm": {"0 to 50": [1.1, 1.208, 5.3, 0.14, 0.2], "50 to 100": [6.6, 0.545, 14.2, 0.27, 0.9], "100 to 150": [9.9, 0.44, 16.9, 0.31, 1.9], "150 to 200": [9.5, 0.405, 14.5, 0.38, 3.6], "200 to 250": [9.4, 0.346, 11.8, 0.4, 6.6], "250 to 300": [8.5, 0.285, 8.4, 0.4, 8.6], "300 to 350": [6.9, 0.235, 5.3, 0.35, 8.6], "350 to 400": [5.9, 0.21, 3.8, 0.28, 7.8], "400 to 450": [5.4, 0.216, 3.3, 0.25, 10.4], "450 to 500": [6.0, 0.245, 3.9, 0.27, 11.1], "500 to 550": [5.8, 0.251, 3.5, 0.27, 12.1], "550 to 600": [5.6, 0.255, 3.1, 0.26, 9.6], "600 to 650": [5.3, 0.238, 2.5, 0.23, 7.3], "650 to 700": [5.0, 0.213, 1.9, 0.2, 5.0], "700 to 750": [4.4, 0.151, 1.1, 0.15, 3.1], "750 to 800": [3.1, 0.08, 0.4, 0.08, 2.0], "800 to 850": [1.2, 0.025, 0.0, 0.04, 0.8], "850 to 900": [0.3, 0.02, 0.0, 0.02, 0.3]}}, "dielectric_response": {"method": "Perturbation theory in r²SCAN+rVV10 by our DFT code, on a shifted 2×2×2 mesh, with the ions' part from the harmonic modes at Γ. One soft mode can dominate that part in a cell, so these are medians over every cell.", "known_error": "These weren't themselves checked against measurements. In 356 oxide cells both constants were a median 2% above those of a method in VASP, whose static constant erred by about 25% against measured oxides. That one was 1.6 to 1.8 times too high for five of nine films with much La or Zr, and only 0.4 to 0.6 of the four highest measured constants, those of Nb₂O₅, SrTa₂O₆, LaLuO₃ and a bismuth borate.", "electronic_dielectric_constant": 4.16, "static_dielectric_constant": 14.5, "mean_born_charges_e": {"Ga": 3.1, "O": -2.06, "Sn": 4.1, "Zn": 2.28}}, "notes_on_the_results": {"remarks": ["1 of the 6 melts showed Bragg peaks at first, and ended amorphous only when cooled again, faster."]}, "run_times": ["r²SCAN+rVV10 relaxation, perturbation theory with a field and Allen–Feldman sums in our DFT code, 6 runs (98 to 103 atoms): 522 to 729 s each on 16 vCPUs (AMD EPYC)."]}